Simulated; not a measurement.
{"formula": "Cs2Li4BiSb", "space_group": "Pmm2", "property": "Bader charges", "method": {"name": "r²SCAN+rVV10, with Bader's analysis of the density", "program": "our DFT code", "known_error": "In our tests on over 100 crystals, our DFT code's and VASP's mean charges of an element differed by 0.01 e in the median, and by about 0.3 e at most, in perchlorates, where our DFT code's match a calculation with all the electrons."}, "notes": ["A Bader charge is not an oxidation state: in a salt it's usually smaller, and in an alloy it also counts how the atoms share the space.", "Our own script averages the atoms' charges, and gives any maximum of the density on a bond between two like atoms of a non-metal or metalloid to those atoms.", "The values leave out spin–orbit coupling.", "The remaining notes are on the crystal's structure and ground state.", "Without spin–orbit coupling, the gap in r²SCAN+rVV10 of a compound of Pb, Bi or Po can be far wider than the real one, as it is in PbTe and Bi₂Te₃.", "With spin–orbit coupling a gap in r²SCAN+rVV10 is usually too narrow, so it needn't be nearer the real one than the gap without."], "values": {"mean_charges_e": {"Cs": 0.67, "Li": 0.85, "Bi": -2.35, "Sb": -2.4}, "mean_basin_volumes_Å3": {"Cs": 45.9, "Li": 4.5, "Bi": 74.5, "Sb": 72.7}}, "structure": {"cell": {"a": 4.842, "b": 7.527, "c": 7.05}, "sites": [["Cs", "1a", 0, 0, 0], ["Cs", "1d", 0.5, 0.5, 0.2033], ["Li", "2g", 0, 0.1843, 0.5167], ["Li", "2h", 0.5, 0.3096, 0.6789], ["Bi", "1b", 0, 0.5, 0.7445], ["Sb", "1c", 0.5, 0, 0.4604]], "relaxed_in": "r²SCAN+rVV10", "starting_structure": "a calculated one from the Open Quantum Materials Database"}, "ground_state": {"method": "r²SCAN+rVV10", "program": "our DFT code", "energy_above_hull_meV_per_atom": 0, "magnetic_order": "none"}, "run_times": {"this_property": ["Our DFT code, r²SCAN+rVV10 single point with Bader charges (8 atoms, 144 k-points): 47 s on 4 vCPUs (Intel Xeon)."]}}